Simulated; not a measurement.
{"step": "cyclo[CH(SiI3)CHCHCHCH]* → (Cp)* + SiI3*", "abbreviations": {"Cp": "cyclopentadienyl, C5H5"}, "face": "IrSi(011)", "about": "Part of a network of reactions for the thermal atomic layer deposition of IrSi on itself. The slab was cut from the crystal at rev-vdW-DF2's lattice (a = 5.556, b = 3.295, c = 6.265 Å), and is 7.4 Å thick, with its lowest 50% of atoms held and Si outermost. In rev-vdW-DF2 it had the lowest surface energy, by only 1 to 3%, of 38 endings of 9 low-index faces that aren't polar, each in its smallest cell, at chemical potentials midway between those of the film's equilibria with its two neighbouring solids. In rev-vdW-DF2's tests of this slab with Cl, CO and an adatom, a finer k-mesh than the energies' moved an energy of adsorption by up to 0.03 eV (1.6%), and more held layers by 0.07 eV (4.1%), where the percentages are of those energies' mean size.", "method": "Plane-wave PAW DFT in our DFT code. rev-vdW-DF2 made the structures and vibrations, from starts that learned potentials proposed, and r²SCAN+rVV10, optB88-vdW and RPBE are single points on those structures. optB88-vdW is close kin to rev-vdW-DF2, so their agreement shows little, and RPBE has no dispersion, so it binds large fragments too weakly. A star marks what is adsorbed. Each fragment is alone in its cell on a clean face, where a film that grows is crowded and rough. Energies are electronic, with no zero-point energy unless they say so. The slab is Ir48Si48, with its lowest 48 atoms held, in a cell of 1.57 nm² by 27.5 Å, with a dipole correction. Its k-mesh is 2×2 shifted for structures and 2×2 shifted for energies, which are extrapolated from a Gaussian smearing of 0.2 eV. Each energy had a search for lower electronic states. rev-vdW-DF2's also tested for a magnet, and the other methods have spin only where it found one. Wavenumbers are with the slab held still, so by the reduced mass the stretch of a bond to one of its atoms is too low, by up to about half where that atom is much the lighter. Reactants and products are each at their lowest found, and apart, from runs that aren't among those timed here. For a metal complex that any cycle doses, a whole silane, H2, O2, O3 and N2O, that is only among the forms in which it lands from the gas. Free molecules and solids were relaxed in rev-vdW-DF2 too, in cells and meshes of their own, and each method has one cutoff for them and the slab. Atoms count as bonded within 1.22 times the sum of their covalent radii plus 0.1 Å, and hollows of different stacking aren't told apart.", "search": "The learned potential PET-MAD began 18 scans and 40 guesses with the bonds half made, and refined the lowest, which it also tried at 24 other places. Another learned potential climbed from 32 copies of the lowest tops. DFT tried 3 of the lowest paths, and a lower one may exist. Moves between sites and conformers are taken to be faster than the step. One calculator jumped between all these structures, which is the likely cause of any warning on its trajectory's energy.", "known_errors": ["Against 15 barriers of small molecules on Ru, Rh, Ir and NiAl, derived from measurements (three are those of functionals that match molecular beams, one of them RPBE), the mean absolute error was 0.41 eV (46% of the mean size) in rev-vdW-DF2, 0.50 (55%) in r²SCAN+rVV10, 0.35 (39%) in optB88-vdW and 0.16 (18%) in RPBE. On average rev-vdW-DF2 put the 7 from the gas 0.56 eV (77%) too low, the 5 splittings on the surface 0.29 eV (31%) too low and the 3 recombinations 0.28 eV (22%) too high. In rev-vdW-DF2, 29 differences between them of over 0.2 eV (0.87 on average) were 58% off, and 86% had the right sign. So rev-vdW-DF2 missed our pass mark (0.2 eV and 25%, with differences under 50% off and 85% right in sign). RPBE met it. Trends between faces are barely tested. No measured case had a halogen, a precursor or a large ligand, or was on Mo or a silicide.", "A random 162 steps were searched again on PET-MAD alone, about three times as hard and from another seed. In rev-vdW-DF2 its top was over 0.1 eV lower (about 14% of a typical barrier) in 24, and that much higher in 11. Only 10 of the lower ones were converged saddles that lead to the products, and those were at most 0.5 eV lower.", "As a test of the program alone, VASP made r²SCAN+rVV10 single points on the same structures for 1099 steps of smaller fragments without spin. Its barriers differed from our DFT code's by a mean 0.004 eV (0.6% of their mean size), and by at most 0.03."], "outcome": "The top is a saddle that was converged on DFT's forces, with a negative curvature along its mode. DFT relaxations from its two sides gave the structures before and after it. Those could stop at 0.05 eV/Å, so either may be a shelf and no true minimum.", "top_above_the_reactants_eV": {"r²SCAN+rVV10": 1.39, "optB88-vdW": 0.89, "RPBE": 1.18}, "top_above_the_free_molecule_eV": {"r²SCAN+rVV10": -0.96, "optB88-vdW": -1.0, "RPBE": 0.69, "signs": "differ, but only by RPBE's"}, "reaction_energy_eV": {"rev-vdW-DF2": -1.05, "r²SCAN+rVV10": -1.11, "optB88-vdW": -0.96, "RPBE": -0.58, "range": "0.53 eV, 57% of their mean size (0.15 eV without RPBE)", "signs": "agree"}, "rates": {"about": "By transition-state theory, at kT/h over the highest in free energy of the top and the two sides, with no tunnelling, diffusion or count of equivalent paths. Where two fragments meet, a constant is per site, and is to be multiplied by both coverages. The adsorbate's atoms vibrate harmonically on a rigid slab, with imaginary modes and those under 50 cm⁻¹ raised to that, which understates the entropy of what is loosely bound.", "°C": [200, 300, 400], "forward": {"rev-vdW-DF2_zero_point_change_to_the_top_eV": -0.08, "rev-vdW-DF2_prefactor_over_the_top_at_300_°C_per_s": "1.2e+14", "log10_rate_constant_per_s": {"rev-vdW-DF2": [3.8, 5.7, 7.0], "r²SCAN+rVV10": [0.0, 2.6, 4.4], "optB88-vdW": [5.3, 7.0, 8.1], "RPBE": [2.2, 4.4, 5.9], "range": [5.3, 4.4, 3.7], "range_without_RPBE": [5.3, 4.4, 3.7]}}, "backward": {"rev-vdW-DF2_zero_point_change_to_the_top_eV": -0.03, "rev-vdW-DF2_prefactor_over_the_top_at_300_°C_per_s": "1.2e+13", "log10_rate_constant_per_s": {"rev-vdW-DF2": [-8.8, -5.0, -2.2], "r²SCAN+rVV10": [-13.3, -8.6, -5.4], "optB88-vdW": [-6.4, -2.9, -0.5], "RPBE": [-5.5, -2.2, 0.1], "range": [7.8, 6.4, 5.5], "range_without_RPBE": [6.9, 5.7, 4.9]}}, "from_the_gas": {"about": "Of an ideal gas that is trapped at every collision, and then either leaves or takes this step, on 15 sites a nm².", "collisions_per_site_and_s_at_10_Pa": [3700.0, 3400.0, 3100.0], "log10_chance_per_collision": {"rev-vdW-DF2": [0.0, 0.0, 0.0], "r²SCAN+rVV10": [0.0, 0.0, 0.0], "optB88-vdW": [0.0, 0.0, 0.0], "RPBE": [-13.5, -12.1, -11.0], "range": [13.5, 12.1, 11.0], "range_without_RPBE": [0.0, 0.0, 0.0]}}}, "in_rev-vdW-DF2": {"apart": {"cyclo[CH(SiI3)CHCHCHCH]*": "C to 1 Si (×2); C to 1 Ir", "(Cp)*": "C to 1 Ir; C to 1 Si (×2)", "SiI3*": "I to 1 Si (×2); Si to 1 Ir"}, "along_the_path": {"before": {"eV_against_the_top_on_the_structures_mesh": -1.02, "parting_Si2–C5_Å": 1.87, "bonded": "C to 1 Si (×2)"}, "top": {"eV_against_the_top_on_the_structures_mesh": 0.0, "parting_Si2–C5_Å": 2.57, "bonded": "I to 1 Si (×2); C to 1 Si (×2)"}, "after": {"eV_against_the_top_on_the_structures_mesh": -1.4, "parting_Si2–C5_Å": 3.33, "bonded": "I to 1 Si (×2); Si to 1 Ir and 1 Si; C to 1 Ir; C to 1 Si (×2)"}}, "at_the_top": {"bonds_to_the_slab_Å": {"I1–Si(s)": [2.88], "I3–Si(s)": [2.74], "C7–Si(s)": [2.16], "C13–Si(s)": [2.03]}, "own_bonds_Å": {"I1–Si2": 2.73, "Si2–I3": 2.69, "Si2–I4": 2.53, "C5–C7": 1.47, "C7–C9": 1.47, "C9–C11": 1.36, "C5–C13": 1.48, "C11–C13": 1.48}, "bader_charge_e": -0.91, "bader_charges_e": {"I1": -0.32, "Si2": 0.84, "I3": -0.32, "I4": -0.41, "C5": -0.12, "C7": -0.35, "C9": -0.03, "C11": -0.04, "C13": -0.47}, "work_function_eV": {"clean": 4.95, "with_it": 4.79}, "largest_move_of_a_slab_atom_Å": 0.24, "wavenumbers_cm-1": "60i 9 19 25 39 42 57 69 75 85 109 149 168 199 215 237 295 300 539 591 739 741 788 817 842 874 899 954 977 996 1023 1090 1213 1244 1264 1343 1496 2980 3007 3027 3114 3133", "structure_Å": "I1 0.00 0.00 2.85; Si2 2.54 0.59 3.64; I3 2.55 3.11 2.70; I4 2.32 1.01 6.13; C5 4.22 -0.42 1.97; H6 3.58 0.24 1.37; C7 5.64 -0.13 2.19; H8 5.95 0.85 2.57; C9 6.20 -1.38 2.74; H10 7.22 -1.49 3.09; C11 5.28 -2.38 2.66; H12 5.44 -3.42 2.94; C13 4.02 -1.88 2.06; H14 3.06 -2.26 2.42; Si(s) -0.66 0.46 0.09; Si(s) 1.85 3.02 0.05; Si(s) 6.42 0.02 0.18; Si(s) 4.04 -2.50 0.13"}}, "notes": ["cyclo[CH(SiI3)CHCHCHCH]* is taken as it lands from the gas, with no full bond from its Si to the slab. A form with one may be much lower, and may be the one in which it lands on another face."], "run_times": ["a search for a fragment's poses with the learned potential PET-MAD (110 atoms): 762 s on 16 vCPUs (AMD EPYC).", "a search for a step's saddles with the learned potential PET-MAD (110 atoms): 1,320 s on 16 vCPUs (AMD EPYC).", "rev-vdW-DF2 search for a saddle and its ends in our DFT code, with the learned potential PET-MAD choosing the steps (110 atoms): 2,156 s on 16 vCPUs (Intel Xeon).", "rev-vdW-DF2 relaxation of a slab in our DFT code (96 atoms): 55 s on 16 vCPUs (AMD EPYC).", "rev-vdW-DF2 single point on a slab in our DFT code, with a search for lower electronic states, 3 runs (96 to 110 atoms): 26 to 1,111 s each on 16 vCPUs (AMD EPYC, Intel Xeon).", "r²SCAN+rVV10 single point on a slab in our DFT code, with a search for lower electronic states, 2 runs (96 to 110 atoms): 161 to 514 s each on 16 vCPUs (AMD EPYC, Intel Xeon).", "optB88-vdW single point on a slab in our DFT code, with a search for lower electronic states, 2 runs (96 to 110 atoms): 31 to 169 s each on 16 vCPUs (AMD EPYC, Intel Xeon).", "RPBE single point on a slab in our DFT code, with a search for lower electronic states, 2 runs (96 to 110 atoms): 26 to 53 s each on 16 vCPUs (AMD EPYC, Intel Xeon).", "searches for saddles and their ends with a learned potential, and not DFT (110 atoms): 15 s on one shared H100.", "rev-vdW-DF2 force constants of an adsorbate by finite differences in our DFT code, 3 runs (110 atoms): 500 to 1,433 s each on 16 vCPUs (AMD EPYC, Intel Xeon)."]}